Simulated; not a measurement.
{"series": "the W 4f line of W that is bonded to nine W and one O at an interface, from that of the W electrode there, by the stack", "what_changes": "the stack, and the atom's own place and strain", "about": "These values are gathered from the members' own records, and the series may have further members that aren't given here. A pair of members is compared in the methods that have both. The methods disagree on it if two put it in opposite orders, each by more than any stated margin, and it's otherwise too close to tell if one is within that margin. Signs are counted likewise. A percentage is null where the mean size is within the margin. Agreement between methods doesn't show that they're right.", "quantities": [{"quantity": "its shift, in eV", "methods_and_checks": ["XPS binding energies by ΔSCF in VASP 6.6.1, with plane waves to 420 eV and PAW potentials, in the meta-GGA r²SCAN, the meta-GGA LAK and the GGA PBEsol, each self-consistent. A binding energy is the total energy with one core electron taken from one atom, less the ground state's, with the atoms held. The valence electrons relax about the hole. The hole is spherical and has no spin, and the other core electrons are frozen, so there are no multiplets, spin–orbit splittings, satellites or widths. The structures were relaxed beforehand in our DFT code's r²SCAN. The runs have the one k-point (¼, ¼, 0), 0.2 eV of Gaussian smearing and no spin. The electron goes to the Fermi level, so the cell stays neutral. The hole's periodic images are removed by this study's own model of a Gaussian charge between grounded plates, with the oxide's calculated optical permittivity. The metal's electrons screen the hole, partly on its own atom, whose gain is counted in the bands within about 1 eV of the Fermi level. Holes are made only in the metal and within about 5.5 Å of it, since in so small a cell a further one and its images can pull the oxide's conduction band down to the Fermi level. Each binding energy is calculated as a difference from the same line in a gas, and put on an absolute scale by the measured W 4f₇/₂ at 37.92 eV in W(CO)₆ (as given in Chen, Lawrence Berkeley Laboratory preprint LBL-11443, 1980). A shift uses no measured value. Against measurements, this study's HSE06 values (r²SCAN's at metals) were off on average by 0.32 eV (28.4%) in 55 shifts of atoms at interfaces or defects (with the right sign in 50 of the 51 of 0.3 eV or more), 0.33 eV (12.1%) in 16 shifts between layers (with the right sign in 16 of the 16 of 0.3 eV or more) and 0.42 eV (42% of a typical shift of 1 eV) in 38 lines counted from another element's or from a metal's Fermi level. Our marks are 25% with nine right signs in ten for each of the first two groups, and 0.5 eV for the third. By those, the first misses. Without GeO₂'s values, whose miss led us to change Ge's PAW file, the first group was 0.29 eV (26.6%) off, and the first misses. 49 more measured values have no calculated one. A measured peak's assignment to a bonding is itself often inferred, and some were measured on another shell, as Ga's and Ge's 3d. Of the shifts in the first two groups, W's 3 were 0.08 eV (22%) off, too small. As a test of the frozen core, HSE06's shifts between gas molecules were set against all-electron ΔSCF in PySCF: W 4f was, in one shift, 0.20 eV (5%) too large. Each value is one atom's, in one small model, and atoms of one bonding differ by a few tenths of an eV in a glass. The core is frozen but for the hole."], "members": [{"member": "W2 in a stack of amorphous Al₂O₃ between W(110) electrodes with 6.2 more O per nm², in the electrode's outer plane at interface 2", "r²SCAN": -0.2, "LAK": -0.22, "PBEsol": -0.19}, {"member": "W3 in a stack of orthorhombic Hf₀.₅Zr₀.₅O₂ between W(001) electrodes, in the electrode's outer plane at interface 2", "note": "At interface 2 the electrode has drawn O outwards, so that the oxide's outer layers there are rebuilt and have O vacancies of their own.", "r²SCAN": -0.04, "LAK": -0.03, "PBEsol": -0.05}, {"member": "W65 in a stack of amorphous HfO₂ between W(110) electrodes with 6.2 more O per nm², in the electrode's outer plane at interface 1", "r²SCAN": -0.28, "LAK": -0.31, "PBEsol": -0.26}, {"member": "W76 in a stack of orthorhombic Hf₀.₅Zr₀.₅O₂ between W(001) electrodes with 6.0 more O per nm², in the electrode's outer plane at interface 1", "r²SCAN": 0.0, "LAK": 0.03, "PBEsol": -0.03}, {"member": "W8 in a stack of monoclinic HfO₂(010) between W(110) electrodes, in the electrode's outer plane at interface 2", "r²SCAN": 0.36, "LAK": 0.4, "PBEsol": 0.31}], "agreement": {"margin": 0.1, "all methods": {"on_each_member's_sign": {"agree": 3, "disagree": 0, "too_close_to_tell": 2}, "on_each_pair's_order": {"agree": 8, "disagree": 0, "too_close_to_tell": 2}}, "LAK against r²SCAN": {"on_each_member's_sign": {"agree": 3, "disagree": 0, "too_close_to_tell": 2}, "on_each_pair's_order": {"agree": 8, "disagree": 0, "too_close_to_tell": 2}, "mean_difference": 0.006, "mean_absolute_difference_as_percent_of_the_mean_size": 14.8, "mean_absolute_difference_in_changes_between_members_as_percent_of_their_mean_size": 12.8}, "PBEsol against r²SCAN": {"on_each_member's_sign": {"agree": 3, "disagree": 0, "too_close_to_tell": 2}, "on_each_pair's_order": {"agree": 8, "disagree": 0, "too_close_to_tell": 2}, "mean_difference": -0.012, "mean_absolute_difference_as_percent_of_the_mean_size": 13.6, "mean_absolute_difference_in_changes_between_members_as_percent_of_their_mean_size": 12.2}}}]}